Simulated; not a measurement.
{"formula": "Ag2U3S8", "space_group": "C2/m", "property": "refractive index and optical absorption", "method": {"name": "r²SCAN+rVV10 by independent particles, moved to HSE06's gap, without excitons, local fields, phonons or spin–orbit coupling", "program": "dft", "known_error": "We have no test on magnets, and in our tests on 54 other crystals with direct gaps over 1.2 eV, it missed the refractive index measured below the gap by 3% on average."}, "notes": ["Spin–orbit coupling, which is left out, splits a partly filled f shell, and may change the gap and this spectrum markedly.", "The onsets share the error of HSE06's gap. We have no test on such magnets, and in our tests on four magnetic dioxides of actinides HSE06 missed the measured gap by 0.3 eV on average.", "Coordinates of k are in the reciprocal axes of the conventional cell.", "The remaining notes are on the crystal's structure and ground state.", "A partly filled 5f shell has several states in r²SCAN, and a calculation can end in one that is up to 0.1 eV per atom above the lowest, with another gap and another ranking of the magnetic orders.", "The ground state's moments on uranium are the spins alone, without the orbital moments that spin–orbit coupling brings. The real moments on uranium, and their order, may be quite different, or they may vanish.", "r²SCAN puts the filled 5f levels of uranium too high and the empty ones too low, so the real gap may be much wider than r²SCAN's.", "The ground state's two gaps alone don't show whether spin–orbit coupling has inverted the bands.", "r²SCAN+rVV10 can choose the wrong magnetic order, or give one to a crystal that really has none."], "values": {"refractive_index_at_long_wavelengths": 3.77, "electronic_permittivity": 15.6, "refractive_index_at_589_nm": 3.21, "refractive_index_at_589_nm_by_polarisation": {"at 16° from a": 3.04, "along b": 3.13, "at 22° from c": 3.45}, "birefringence_at_long_wavelengths": 2.607, "birefringence_at_589_nm": 0.41, "abbe_number": null, "onset_of_direct_absorption_at_1_per_μm_eV": 0.42, "onset_above_band_gap_eV": 0.08, "onset_of_direct_absorption_at_10_per_μm_eV": 0.46, "direct_absorption_at_589_nm_per_μm": 14, "efficiency_of_an_ideal_solar_cell_0.5_μm_thick_by_direct_absorption_percent": 6.3}, "structure": {"cell": {"a": 11.765, "b": 7.893, "c": 6.903, "beta": 96.2}, "sites": [["Ag", "4i", 0.2885, 0, 0.9446], ["U", "2a", 0, 0, 0], ["U", "4h", 0, 0.2562, 0.5], ["S", "4i", 0.1174, 0, 0.3485], ["S", "4i", 0.3795, 0, 0.6209], ["S", "8j", 0.1205, 0.2367, 0.8508]], "relaxed_in": "r²SCAN+rVV10", "starting_structure": "a calculated one from the Alexandria database"}, "ground_state": {"method": "r²SCAN+rVV10", "program": "dft", "energy_above_hull_meV_per_atom": 75, "magnetic_order": "ferrimagnetic"}, "notes_on_the_results": {"notes": ["Every transition is moved up by 0.26 eV, which makes the least direct gap 0.42 eV, as in HSE06. The band gap in HSE06 is 0.34 eV, and without phonons nothing is absorbed between the two.", "The transition across r²SCAN+rVV10's least direct gap, at the zone-boundary point k = (0.5, 0.5, −0.5), is weak: its Kane energy 2|p|²/m is 0.25 eV, as a mean over polarisations. No transition at that point up to 3.0 eV higher has a mean Kane energy of 1 eV. But absorption is strong just above that gap, so the transition across the least direct gap doesn't describe the edge.", "Some polarisation reaches 1 per μm at 0.42 eV, and at 1.26 eV all of them do, a spread of 0.84 eV. The first polarisation lies along b and the last at 27° from c, 90° apart.", "Up to 7 eV, the mean ε₂, smoothed by 0.1 eV, has peaks of 18 at 0.5 eV and 7.5 at 3.9 eV.", "Light of 589 nm lies above the direct gap, so the index there is the real part of a complex one, which we haven't tested and which can change fast with the wavelength. The mean index doesn't rise from 656 nm to 486, where it is 3.20 and 3.12, so it has no Abbe number.", "The mean indices, the absorption, its onsets and the efficiency are from n and k averaged over the three principal polarisations, whose permittivities are the eigenvalues of the complex tensor. The electronic permittivity is the mean of those eigenvalues in the static limit, and so needn't be the mean index squared. At 589 nm the three polarisations have indices of 3.05, 3.13 and 3.45, and coefficients 4πk/λ of 9.6, 15 and 18 per μm. The onsets that are given for single polarisations are for linear ones, which needn't be these. Where the polarisations differ much, a real film or powder can be far from their mean, depending on its grains' size and orientation.", "Sunlight (AM1.5G) offers 68.2 mA/cm² above the band gap of 0.34 eV, of which a film 500 nm thick on a mirror, with no reflection at its front, absorbs 65.2 by direct transitions. With only the radiative loss of a perfect absorber with that gap, a film's efficiency would be 6.3%. That is as uncertain as the absorption near the edge.", "The shift exceeds the gap that it corrects, so the strength of the absorption near the edge is uncertain. Where that absorption is strong, the index is uncertain too, even at long wavelengths. A first run for the spectrum, which isn't listed, settled in another electronic state. It was repeated with the program's search for lower states left on, as it is by default, and then reached the ground state's energy. The same happened to the run for the transitions at the least direct gap. In a magnet one shift for all transitions is crude, and those within an ion's own shell, which colour many such crystals, are missing. With uranium, spin–orbit coupling could lower the edge by anything from almost nothing to about 1.2 eV, and no value from this spectrum is corrected for that. If p, d or f levels of uranium form a band edge, spin–orbit coupling mixes them, which can brighten a weak or forbidden transition, though not one that parity forbids, and can shrink the spread between polarisations. r²SCAN+rVV10 misplaces the f levels of uranium, so the transitions from or to them are unreliable."]}, "run_times": {"this_property": ["HSE06 single point with band energies, 3 runs (13 atoms, 3×3×3 k-mesh, spin-polarised): from 4.9 min (bands at 5 k-points) to 6.1 min (bands at 7 k-points) on 16 vCPUs (Intel Xeon), summing to 16 min.", "PBEsol+U single point, 2 runs (13 atoms, 9 k-points, spin-polarised): 12 to 30 s each on 4 vCPUs (Intel Xeon).", "PBEsol+U search for the lowest filling of the orbitals (13 atoms, 9 k-points, spin-polarised, light settings): 56 s on 4 vCPUs (Intel Xeon).", "r²SCAN+rVV10 single point with independent-particle optics (13 atoms, 144 k-points, 95 empty bands, k·p interpolation between the k-points, spin-polarised): 40 min on 16 vCPUs (Intel Xeon).", "r²SCAN+rVV10 single point with independent-particle optics (13 atoms, 144 k-points, 1 k-point for the optics, 53 empty bands, spin-polarised): 7.1 min on 4 vCPUs (Intel Xeon).", "Together these used 15 vCPU-hours."]}}